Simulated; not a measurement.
{"material": "amorphous H₃₇C₃₅B₂₈ at 2.288 g/cm³", "family": "covalent amorphous films", "design": {"base": "C", "second": "B", "second_percent": 28, "third": "H", "third_percent": 37, "fourth": null, "fourth_percent": 0, "packing": 100}, "nominal_atomic_percent": {"B": 28.0, "C": 35.0, "H": 37.0}, "method": "One cell of this glass, which learned potentials quenched from the melt and DFT then relaxed. One cell's values scatter about the glass's. Springs hindered gas molecules from forming while it was hot, and where there is Si they also hinder any O from bonding to C or H. The density is an input. So fast a quench leaves far more dangling bonds than a real film has, and the composition may really crystallise or unmix. VASP then calculated the cells in r²SCAN+rVV10 at one k-point, without spin. A cell counts as relaxed if no force is over 0.15 eV/Å. A learned potential proposes how the ions follow a strain or a field, and directions in which it slides are pinned. That can leave one cell's modulus a fifth too high. The moduli are Voigt's averages, an upper bound. Neighbours are counted within 0.4 Å of the sum of their covalent radii but not across four-membered rings, and their means are over the atoms other than hydrogen. The mean bond length averages each kind of bond's median, and leaves out bonds to hydrogen. The formation energy is from the elements' crystals and molecules, whose runs had their own cutoff and k-meshes, with no correction. The electrons' responses are plain r²SCAN's. The spectrum is of independent electrons on a finer mesh, with the empty bands raised by HSE06's shift. The index is at 633 nm, from ε∞ in a finite field, with that spectrum's dispersion. A defect's absorption can pull a cell's index below √ε∞.", "check_against_measurements": {"summary": "Against measurements on deposited films, at their measured densities, this method's mean error, and its root-mean-square error in a change, were: Young's modulus 15% high and 31% (9 cases, and 4 with no value); index 31% high and 76% (10 cases, and 7 with no value); dielectric constant κ 4% low and 23% (13 cases, and 1 with no value). Over amorphous materials of all sorts, they were 1% high and 2% for 50 bond lengths, and 1% high and 13% for 53 coordination numbers. The index did no better than predicting no change. No formation energy or thermal conductivity was compared.", "properties": {"Young's modulus": {"bar": "missed, with an error in a change of 31%, against a bar of 22% and 143% for predicting no change", "least_change_taken_as_resolved": "37%"}, "dielectric constant κ": {"bar": "missed, with an error in a change of 23%, against a bar of 15% and 40% for predicting no change", "least_change_taken_as_resolved": "27%"}, "mean bond length": {"bar": "missed, with an error in a change of 2.7% among films, against a bar of 2% and 22% for predicting no change", "least_change_taken_as_resolved": "4%"}, "mean coordination number": {"bar": "missed, with an error in a change of 13% (15% among films), against a bar of 10% and 69% for predicting no change", "least_change_taken_as_resolved": "17%"}}, "failed": {"refractive index": "an error in a change of 76%, against a bar of 3.5% and 18% for predicting no change"}}, "atoms_in_the_cell": {"B": 38, "C": 47, "H": 50}, "density_g_per_cm3": 2.288, "youngs_modulus_gpa": 300.718, "mean_coordination": 4.459, "mean_bond_length_angstrom": 1.62, "formation_energy_ev_per_atom": 0.246, "pressure_gpa": 23.514, "refractive_index": 2.9, "bulk_modulus_gpa": 214.287, "shear_modulus_gpa": 118.756, "electronic_dielectric_constant": 7.014, "hse06_gap_between_levels_at_gamma_ev": 1.071, "failures": ["It gave no ions' response. The learned potential, which proposes the ions' moves, kept sliding into other minima."], "structure_from_the_learned_potential": {"cubic_cell_side_angstrom": 9.063, "positions_angstrom": {"B": [[3.874, 0.318, 3.052], [6.899, 8.708, 1.495], [6.4, 2.376, 1.52], [7.108, 2.25, 9.028], [0.845, 6.587, 8.611], [4.452, 4.289, 0.571], [0.884, 5.368, 6.32], [4.815, 6.579, 7.784], [5.408, 5.588, 0.019], [4.635, 5.075, 2.332], [6.442, 4.939, 4.289], [4.243, 6.009, 1.122], [1.748, 6.629, 1.954], [6.671, 0.226, 8.803], [7.133, 4.128, 6.593], [5.993, 6.098, 1.612], [7.551, 4.359, 3.083], [5.545, 2.885, 5.258], [7.602, 2.71, 2.886], [8.424, 5.675, 1.054], [7.667, 5.427, 7.447], [5.964, 6.855, 6.445], [2.81, 6.069, 7.339], [8.155, 1.204, 8.122], [8.114, 2.064, 1.472], [0.001, 0.786, 0.532], [1.171, 4.402, 2.507], [3.195, 8.555, 7.372], [8.073, 4.42, 4.79], [0.48, 8.166, 0.194], [7.045, 5.289, 0.219], [6.132, 3.813, 0.329], [3.845, 8.111, 0.64], [5.34, 3.599, 1.885], [8.861, 2.375, 0.013], [6.855, 1.088, 2.534], [5.727, 0.789, 1.271], [1.831, 3.346, 7.337]], "C": [[0.014, 6.11, 7.372], [8.617, 7.628, 4.88], [2.558, 5.624, 4.015], [1.365, 0.254, 2.44], [4.593, 8.624, 5.431], [0.38, 5.268, 4.837], [1.832, 6.86, 3.555], [5.569, 3.844, 6.497], [2.323, 6.17, 8.81], [1.994, 1.134, 4.754], [6.915, 2.164, 5.201], [8.734, 4.646, 2.081], [8.17, 0.432, 1.842], [2.393, 0.345, 3.486], [4.792, 0.503, 4.309], [3.239, 1.052, 7.578], [2.612, 7.434, 6.474], [3.031, 2.103, 5.295], [0.35, 6.628, 4.118], [0.805, 3.39, 8.538], [6.469, 7.434, 2.24], [0.079, 0.363, 2.875], [4.259, 0.325, 1.522], [4.396, 1.962, 4.672], [1.476, 4.635, 4.031], [8.957, 1.196, 6.793], [4.742, 1.225, 7.705], [1.37, 0.216, 1.0], [2.963, 6.875, 0.937], [3.414, 7.929, 5.337], [4.402, 8.007, 8.245], [6.43, 6.338, 7.973], [5.472, 8.988, 7.805], [5.869, 6.206, 5.017], [5.772, 8.437, 6.392], [2.235, 4.742, 6.715], [7.925, 3.137, 5.698], [8.139, 8.702, 8.57], [0.69, 1.868, 4.656], [2.772, 7.969, 3.947], [0.367, 6.871, 1.107], [0.117, 2.397, 5.949], [1.993, 3.079, 2.122], [6.064, 4.87, 2.685], [2.865, 2.265, 6.794], [7.416, 1.561, 3.953], [8.76, 1.14, 3.939]], "H": [[1.345, 3.813, 0.301], [7.251, 7.181, 2.947], [4.586, 2.842, 2.376], [2.255, 0.467, 0.487], [6.607, 8.933, 5.91], [1.307, 2.248, 2.144], [8.829, 6.427, 3.232], [4.166, 5.742, 7.17], [2.271, 5.134, 0.039], [3.128, 5.774, 4.913], [1.848, 0.39, 5.528], [8.487, 0.473, 6.15], [5.127, 3.521, 7.417], [0.827, 3.153, 6.306], [2.865, 4.478, 5.892], [1.837, 5.326, 1.889], [4.888, 1.876, 8.553], [5.126, 1.743, 6.847], [2.804, 3.083, 4.912], [3.383, 5.308, 3.262], [1.786, 3.722, 4.465], [2.837, 1.278, 8.557], [6.81, 1.418, 5.981], [7.928, 7.102, 5.522], [4.239, 2.42, 3.694], [3.674, 2.944, 7.053], [6.724, 7.255, 8.463], [5.633, 7.725, 2.872], [0.171, 4.218, 8.246], [0.168, 8.282, 5.474], [3.653, 7.668, 3.302], [6.406, 3.063, 8.304], [8.641, 3.802, 1.395], [2.73, 2.905, 2.892], [7.994, 8.246, 4.264], [1.584, 7.503, 6.151], [1.132, 7.926, 8.225], [6.147, 7.041, 4.393], [5.734, 3.883, 4.397], [8.188, 8.243, 7.594], [8.598, 7.334, 1.655], [0.85, 0.751, 7.071], [4.801, 6.145, 4.808], [0.786, 2.696, 3.957], [3.626, 1.143, 1.177], [5.009, 4.719, 6.246], [2.516, 2.984, 1.189], [8.851, 7.021, 6.848], [5.835, 0.453, 4.055], [3.578, 3.733, 0.024]]}}, "structure_relaxed_by_dft": {"cubic_cell_side_angstrom": 9.063, "positions_angstrom": {"B": [[3.878, 0.366, 3.087], [6.842, 8.683, 1.573], [6.456, 2.343, 1.428], [7.138, 2.236, 9.022], [0.878, 6.553, 8.619], [4.448, 4.151, 0.567], [0.889, 5.358, 6.302], [4.652, 6.575, 8.09], [5.467, 5.446, 0.003], [4.552, 4.958, 2.154], [6.368, 4.921, 4.239], [4.273, 6.016, 0.921], [1.738, 6.651, 1.977], [6.666, 0.061, 8.856], [7.128, 4.091, 6.684], [6.052, 6.042, 1.594], [7.527, 4.327, 3.056], [5.51, 2.859, 5.291], [7.702, 2.664, 2.973], [8.404, 5.765, 1.06], [7.732, 5.343, 7.588], [6.08, 6.826, 6.47], [2.842, 6.084, 7.331], [8.216, 1.238, 8.131], [8.184, 2.14, 1.507], [9.007, 0.668, 0.506], [1.138, 4.423, 2.462], [3.167, 8.605, 7.374], [8.057, 4.417, 4.732], [0.511, 8.15, 0.144], [7.084, 5.272, 0.188], [6.173, 3.771, 0.323], [3.784, 8.204, 0.687], [5.361, 3.513, 1.918], [0.002, 2.311, 0.133], [6.85, 1.048, 2.529], [5.718, 0.756, 1.323], [1.934, 3.396, 7.391]], "C": [[0.046, 6.066, 7.393], [8.648, 7.69, 4.858], [2.555, 5.62, 3.967], [1.375, 0.28, 2.433], [4.571, 8.581, 5.462], [0.358, 5.265, 4.816], [1.82, 6.868, 3.57], [5.561, 3.844, 6.532], [2.374, 6.148, 8.837], [1.964, 1.129, 4.771], [6.878, 2.156, 5.225], [8.671, 4.695, 2.057], [8.162, 0.425, 1.814], [2.391, 0.354, 3.503], [4.793, 0.458, 4.351], [3.273, 1.094, 7.584], [2.574, 7.454, 6.509], [3.006, 2.101, 5.303], [0.343, 6.639, 4.114], [0.818, 3.404, 8.505], [6.428, 7.38, 2.267], [0.09, 0.423, 2.839], [4.223, 0.405, 1.553], [4.376, 1.932, 4.703], [1.47, 4.639, 3.997], [8.984, 1.262, 6.787], [4.785, 1.229, 7.717], [1.384, 0.206, 0.98], [2.965, 6.914, 0.995], [3.377, 7.927, 5.36], [4.336, 8.062, 8.3], [6.378, 6.335, 7.973], [5.47, 8.961, 7.848], [5.926, 6.195, 5.059], [5.735, 8.382, 6.445], [2.263, 4.757, 6.695], [7.877, 3.158, 5.717], [8.144, 8.706, 8.496], [0.68, 1.901, 4.65], [2.753, 7.975, 3.964], [0.383, 6.907, 1.11], [0.12, 2.458, 5.925], [1.983, 3.13, 2.071], [5.987, 4.86, 2.681], [2.888, 2.299, 6.798], [7.355, 1.512, 3.966], [8.739, 1.217, 3.901]], "H": [[1.012, 4.189, 0.158], [7.211, 7.124, 2.979], [4.652, 2.766, 2.472], [2.238, 0.52, 0.441], [6.588, 8.855, 5.953], [1.364, 2.269, 2.282], [8.826, 6.451, 3.223], [4.159, 5.821, 7.203], [2.383, 5.104, 0.062], [3.206, 5.719, 4.825], [1.804, 0.391, 5.547], [8.487, 0.548, 6.14], [5.109, 3.496, 7.444], [0.834, 3.196, 6.249], [2.887, 4.481, 5.859], [1.798, 5.342, 1.837], [4.961, 1.886, 8.553], [5.184, 1.71, 6.847], [2.796, 3.076, 4.902], [3.383, 5.3, 3.151], [1.803, 3.753, 4.464], [2.895, 1.316, 8.577], [6.794, 1.405, 6.009], [7.989, 7.207, 5.57], [4.222, 2.357, 3.709], [3.729, 2.966, 6.974], [6.667, 7.235, 8.495], [5.558, 7.643, 2.878], [0.004, 3.866, 7.931], [0.231, 8.373, 5.389], [3.642, 7.668, 3.343], [6.567, 3.098, 8.272], [8.539, 3.857, 1.351], [2.842, 3.043, 2.733], [7.974, 8.262, 4.235], [1.54, 7.487, 6.183], [1.198, 7.919, 8.213], [6.141, 7.051, 4.428], [5.656, 3.887, 4.416], [8.253, 8.319, 7.491], [8.633, 7.461, 1.619], [0.888, 0.81, 7.03], [4.833, 6.171, 4.972], [0.864, 2.718, 3.967], [3.626, 1.247, 1.191], [4.996, 4.739, 6.334], [2.338, 2.989, 1.065], [8.797, 6.978, 6.899], [5.837, 0.416, 4.116], [3.62, 3.542, 0.001]]}}, "run_times": ["melt and quenches on learned NEPs in LAMMPS, and an anneal on PET-MAD-S 1.6, 6 runs (133 to 136 atoms): 9,072 to 10,923 s each on 4 vCPUs (AMD EPYC).", "r²SCAN+rVV10 relaxation in VASP, 6 runs (133 to 136 atoms): 399 to 1,210 s each on 16 vCPUs (AMD EPYC, Intel Xeon).", "r²SCAN response to a field in VASP, 4 runs (135 to 136 atoms): 341 to 740 s each on 16 vCPUs (AMD EPYC, Intel Xeon).", "r²SCAN+rVV10 force constants in VASP, 3 runs (135 to 136 atoms): 536 to 1,068 s each on 16 vCPUs (AMD EPYC).", "r²SCAN+rVV10 elastic constants in VASP, 6 runs (133 to 136 atoms): 945 to 3,603 s each on 16 vCPUs (AMD EPYC, Intel Xeon).", "HSE06 levels in VASP, 4 runs (135 to 136 atoms): 53 to 91 s each on 16 vCPUs (AMD EPYC, Intel Xeon).", "r²SCAN optical spectrum in VASP, 4 runs (135 to 136 atoms): 239 to 394 s each on 16 vCPUs (AMD EPYC).", "r²SCAN+rVV10 force constants in VASP, with no result: 679 s on 16 vCPUs (AMD EPYC)."]}